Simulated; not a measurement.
{"series": "The resistivity of compounds for wiring that are off their composition", "what_changes": "the compound, and the element in excess", "about": "These values are gathered from the members' own records, and the series may have further members that aren't given here. A pair of members is compared in the methods that have both. The methods disagree on it if two put it in opposite orders, each by more than any stated margin, and it's otherwise too close to tell if one is within that margin. Signs are counted likewise. A percentage is null where the mean size is within the margin. Agreement between methods doesn't show that they're right.", "quantities": [{"quantity": "the added resistivity in the dilute limit, in µΩ·cm for each at.% of excess", "methods_and_checks": ["The cold residual resistivity of a lone relaxed defect, by plane-wave PAW DFT, with no spin–orbit coupling. This method passed its lab check on elemental metals. The main method differed from the measured residual resistivities of 67 solutes and vacancies, in 12 elemental metals, by 30% on average, where our limit for passing is 35%. The 6 vacancies were off by a factor of 1.6 on average (5 too high), and the 12 solutes in cobalt by a factor of 1.6 on average (11 too low). The worst was a magnetic solute, too low by a factor of 4.9 in r²SCAN, but within a quarter in three other functionals. The main method differed from 6 less certain values, among them Ru's only two, by a factor of 2.3 on average. We found no measurement for Rh, Ir or a compound. The host's chemical potentials are those of dilute vacancies and antisites (and of any self-interstitials that were calculated) at a low temperature. An excess is held by the commonest of them, as long as that has under 2% of its sites at 400 °C. Near that limit, or near a switch, several defects share it. In our tests the given value was then up to 45% off at that limit, and up to severalfold or more at a switch. No second phase is allowed for, so a real compound may not get that far off its composition."], "members": [{"member": "Al3Sc, with an excess of Al", "note": "It's held by a vacancy on the Sc site.", "r²SCAN": 17.6, "PBEsol": 17.9, "RPBE": 16.9}, {"member": "Al3Sc, with an excess of Sc, above the switch", "note": "It's held by Sc on the Al site. As the excess grows another defect takes it over, unless a second phase forms first. In equilibrium at 400 °C, with no vibrations, the fraction of their sites that each has at that switch is about 1e-08 in r²SCAN, 3e-09 in PBEsol and 2e-07 in RPBE.", "r²SCAN": 14.7, "PBEsol": 16.2, "RPBE": 15.5}, {"member": "Al3Sc, with an excess of Sc, below the switch", "note": "It's held by a vacancy on the Al site. As the excess grows another defect takes it over, unless a second phase forms first. In equilibrium at 400 °C, with no vibrations, the fraction of their sites that each has at that switch is about 1e-08 in r²SCAN, 3e-09 in PBEsol and 2e-07 in RPBE.", "r²SCAN": 44.8, "PBEsol": 43.6, "RPBE": 42.4}, {"member": "CoSi2, with an excess of Co", "note": "It's held by Co between the sites.", "r²SCAN": 7.53, "PBEsol": 7.95, "RPBE": 8.08}, {"member": "CoSi2, with an excess of Si", "note": "It's held by Si on the Co site.", "r²SCAN": 7.26, "PBEsol": 7.26, "RPBE": 7.46}, {"member": "CuAl2, with an excess of Al", "note": "It's held by Al on the Cu site.", "r²SCAN": 1.45, "PBEsol": 1.25, "RPBE": 1.13}, {"member": "CuAl2, with an excess of Cu", "note": "It's held by Cu on the Al site.", "r²SCAN": 2.6, "PBEsol": 2.32, "RPBE": 2.19}, {"member": "NiAl, with an excess of Al", "note": "It's held by a vacancy on the Ni site.", "r²SCAN": 8.3, "PBEsol": 7.84, "RPBE": 7.78}, {"member": "NiAl, with an excess of Ni", "note": "It's held by Ni on the Al site.", "r²SCAN": 3.65, "PBEsol": 3.58, "RPBE": 3.66}, {"member": "NiSi, with an excess of Ni, above the switch", "note": "It's held by Ni on the Si site. As the excess grows another defect takes it over, unless a second phase forms first. In equilibrium at 400 °C, with no vibrations, the fraction of their sites that each has at that switch is about 2e-08 in r²SCAN, 2e-08 in PBEsol and 5e-08 in RPBE.", "r²SCAN": 10.5, "PBEsol": 9.96, "RPBE": 10.2}, {"member": "NiSi, with an excess of Ni, below the switch", "note": "It's held by a vacancy on the Si site or, by the method, Ni between the sites. As the excess grows another defect takes it over, unless a second phase forms first. In equilibrium at 400 °C, with no vibrations, the fraction of their sites that each has at that switch is about 2e-08 in r²SCAN, 2e-08 in PBEsol and 5e-08 in RPBE.", "r²SCAN": 26.2, "PBEsol": 7.38, "RPBE": 25.6}, {"member": "NiSi, with an excess of Si, above the switch", "note": "It's held by Si on the Ni site. As the excess grows another defect takes it over, unless a second phase forms first. In equilibrium at 400 °C, with no vibrations, the fraction of their sites that each has at that switch is about 1e-02 in r²SCAN, 2e-02 in PBEsol and 5e-03 in RPBE.", "r²SCAN": 22.4, "PBEsol": 21.8, "RPBE": 21.8}, {"member": "NiSi, with an excess of Si, below the switch", "note": "It's held by a vacancy on the Ni site. As the excess grows another defect takes it over, unless a second phase forms first. In equilibrium at 400 °C, with no vibrations, the fraction of their sites that each has at that switch is about 1e-02 in r²SCAN, 2e-02 in PBEsol and 5e-03 in RPBE.", "r²SCAN": 22.4, "PBEsol": 21.4, "RPBE": 21.6}, {"member": "RuAl, with an excess of Al", "note": "It's held by Al on the Ru site.", "r²SCAN": 7.15, "PBEsol": 7.18, "RPBE": 7.25}, {"member": "RuAl, with an excess of Ru", "note": "It's held by Ru on the Al site.", "r²SCAN": 6.11, "PBEsol": 6.25, "RPBE": 6.23}, {"member": "TiSi2, with an excess of Si, above the switch", "note": "It's held by Si on the Ti site. As the excess grows another defect takes it over, unless a second phase forms first. In equilibrium at 400 °C, with no vibrations, the fraction of their sites that each has at that switch is about 3e-14 in PBEsol and 7e-10 in RPBE. In r²SCAN there's more than one switch, as between about 3e-17 and 4e-10 the excess is held by a vacancy on the Ti site, which adds 49.8 µΩ·cm for each at.%. The values that follow are for below the first switch and above the last.", "r²SCAN": 22.5, "PBEsol": 23.1, "RPBE": 23.0}, {"member": "TiSi2, with an excess of Si, below the switch", "note": "It's held by Si begun between the sites, with a host atom displaced or, by the method, a vacancy on the Ti site. As the excess grows another defect takes it over, unless a second phase forms first. In equilibrium at 400 °C, with no vibrations, the fraction of their sites that each has at that switch is about 3e-14 in PBEsol and 7e-10 in RPBE. In r²SCAN there's more than one switch, as between about 3e-17 and 4e-10 the excess is held by a vacancy on the Ti site, which adds 49.8 µΩ·cm for each at.%. The values that follow are for below the first switch and above the last. A host atom has moved 1.22 Å from its site, so the name says only how the defect began, and the method is less reliable for it. Another form lies within 0.04 eV, and may be the real one.", "r²SCAN": 26.5, "PBEsol": 51.3, "RPBE": 49.6}, {"member": "TiSi2, with an excess of Ti", "note": "It's held by Ti on the Si site.", "r²SCAN": 26.7, "PBEsol": 27.8, "RPBE": 27.2}, {"member": "Al3Ti, with an excess of Al", "note": "It's held by Al on the Ti site.", "r²SCAN": 28.5, "PBEsol": 28.7, "RPBE": 28.6}, {"member": "Al3Ti, with an excess of Ti", "note": "It's held by Ti on the Al site 2b.", "r²SCAN": 7.25, "PBEsol": 7.63, "RPBE": 7.43}, {"member": "Al3Zr, with an excess of Al, above the switch", "note": "It's held by a vacancy on the Zr site or, by the method, Al on the Zr site. As the excess grows another defect takes it over, unless a second phase forms first. In equilibrium at 400 °C, with no vibrations, the fraction of their sites that each has at that switch is about 2e-05 in PBEsol. In r²SCAN and RPBE there's none while they're dilute.", "r²SCAN": 59.9, "PBEsol": 36.4, "RPBE": 59.3}, {"member": "Al3Zr, with an excess of Al, below the switch", "note": "It's held by a vacancy on the Zr site. As the excess grows another defect takes it over, unless a second phase forms first. In equilibrium at 400 °C, with no vibrations, the fraction of their sites that each has at that switch is about 2e-05 in PBEsol. In r²SCAN and RPBE there's none while they're dilute.", "r²SCAN": 59.9, "PBEsol": 59.7, "RPBE": 59.3}, {"member": "Al3Zr, with an excess of Zr, above the switch", "note": "It's held by Zr on the Al site 4e. As the excess grows another defect takes it over, unless a second phase forms first. In equilibrium at 400 °C, with no vibrations, the fraction of their sites that each has at that switch is about 1e-12 in r²SCAN. In PBEsol and RPBE there's none while they're dilute.", "r²SCAN": 27.7, "PBEsol": 28.6, "RPBE": 28.3}, {"member": "Al3Zr, with an excess of Zr, below the switch", "note": "It's held by a vacancy on the Al site 4e or, by the method, Zr on the Al site 4e. As the excess grows another defect takes it over, unless a second phase forms first. In equilibrium at 400 °C, with no vibrations, the fraction of their sites that each has at that switch is about 1e-12 in r²SCAN. In PBEsol and RPBE there's none while they're dilute.", "r²SCAN": 80.0, "PBEsol": 28.6, "RPBE": 28.3}, {"member": "Co2Si, with an excess of Co"}, {"member": "Co2Si, with an excess of Si, above the switch"}, {"member": "Co2Si, with an excess of Si, below the switch"}, {"member": "CoAl, with an excess of Al"}, {"member": "CoAl, with an excess of Co"}, {"member": "CuAl, with an excess of Al, above the switch", "note": "It's held by Al on the Cu site 2a. As the excess grows another defect takes it over, unless a second phase forms first. In equilibrium at 400 °C, with no vibrations, the fraction of their sites that each has at that switch is about 6e-04 in r²SCAN, 3e-03 in PBEsol and 6e-03 in RPBE.", "r²SCAN": 3.0, "PBEsol": 2.91, "RPBE": 2.87}, {"member": "CuAl, with an excess of Al, below the switch", "note": "It's held by a vacancy on the Cu site 4i (number 2). As the excess grows another defect takes it over, unless a second phase forms first. In equilibrium at 400 °C, with no vibrations, the fraction of their sites that each has at that switch is about 6e-04 in r²SCAN, 3e-03 in PBEsol and 6e-03 in RPBE.", "r²SCAN": 5.72, "PBEsol": 5.32, "RPBE": 5.18}, {"member": "CuAl, with an excess of Cu", "note": "It's held by Cu on the Al site 2d.", "r²SCAN": 2.88, "PBEsol": 2.68, "RPBE": 2.62}, {"member": "IrAl, with an excess of Al", "note": "It's held by a vacancy on the Ir site. In r²SCAN and RPBE the cold crystal gains energy by forming two sorts of these defects together, at its exact composition, so the dilute model gives no energies or carriers of an excess there. The real crystal may be rich in them, or that may be the calculation's error. In PBEsol one defect would take over 2% of its sites at 400 °C even at the exact composition, so the dilute model is doubtful. The small cell's value is 49% higher, so the large one's may not have converged. Its r²SCAN energy of formation is about 0.3 eV lower than in the small cell, and so may not have converged. Spin–orbit coupling, which these values lack, raises the small cell's by 69%.", "PBEsol": 12.1}, {"member": "IrAl, with an excess of Ir", "note": "It's held by a vacancy on the Al site. In r²SCAN and RPBE the cold crystal gains energy by forming two sorts of these defects together, at its exact composition, so the dilute model gives no energies or carriers of an excess there. The real crystal may be rich in them, or that may be the calculation's error. In PBEsol one defect would take over 2% of its sites at 400 °C even at the exact composition, so the dilute model is doubtful. The small cell's value is 54% higher, so the large one's may not have converged. Its r²SCAN energy of formation is about 0.3 eV lower than in the small cell, and so may not have converged. Spin–orbit coupling, which these values lack, raises the small cell's by 20%.", "PBEsol": 12.9}, {"member": "Mo3Al, with an excess of Al", "note": "It's held by Al on the Mo site.", "r²SCAN": 33.4, "PBEsol": 34.4, "RPBE": 34.0}, {"member": "Mo3Al, with an excess of Mo", "note": "It's held by Mo on the Al site.", "r²SCAN": 40.9, "PBEsol": 41.9, "RPBE": 41.2}, {"member": "Mo3Si, with an excess of Mo", "note": "It's held by Mo on the Si site.", "r²SCAN": 23.5, "PBEsol": 24.8, "RPBE": 24.3}, {"member": "Mo3Si, with an excess of Si", "note": "It's held by Si on the Mo site.", "r²SCAN": 14.2, "PBEsol": 14.5, "RPBE": 14.5}, {"member": "NbSi2, with an excess of Nb, above the switch", "note": "It's held by Nb on the Si site. As the excess grows another defect takes it over, unless a second phase forms first. In equilibrium at 400 °C, with no vibrations, the fraction of their sites that each has at that switch is about 3e-14 in r²SCAN, 4e-16 in PBEsol and 3e-13 in RPBE.", "r²SCAN": 56.9, "PBEsol": 58.3, "RPBE": 57.7}, {"member": "NbSi2, with an excess of Nb, below the switch", "note": "It's held by a vacancy on the Si site. As the excess grows another defect takes it over, unless a second phase forms first. In equilibrium at 400 °C, with no vibrations, the fraction of their sites that each has at that switch is about 3e-14 in r²SCAN, 4e-16 in PBEsol and 3e-13 in RPBE.", "r²SCAN": 162.0, "PBEsol": 145.0, "RPBE": 151.0}, {"member": "NbSi2, with an excess of Si, above the switch", "note": "It's held by Si bound to a vacancy on the Nb site. As the excess grows another defect takes it over, unless a second phase forms first. In equilibrium at 400 °C, with no vibrations, the fraction of their sites that each has at that switch is about 3e-04 in r²SCAN, 4e-08 in PBEsol and 7e-04 in RPBE.", "r²SCAN": 58.8, "PBEsol": 56.8, "RPBE": 58.6}, {"member": "NbSi2, with an excess of Si, below the switch", "note": "It's held by a vacancy on the Nb site. As the excess grows another defect takes it over, unless a second phase forms first. In equilibrium at 400 °C, with no vibrations, the fraction of their sites that each has at that switch is about 3e-04 in r²SCAN, 4e-08 in PBEsol and 7e-04 in RPBE.", "r²SCAN": 113.0, "PBEsol": 111.0, "RPBE": 111.0}, {"member": "Ni2Al3, with an excess of Al", "note": "It's held by Al on the Ni site.", "r²SCAN": 7.17, "PBEsol": 6.49, "RPBE": 6.55}, {"member": "Ni2Al3, with an excess of Ni", "note": "It's held by Ni between the sites.", "r²SCAN": 15.4, "PBEsol": 13.5, "RPBE": 13.5}, {"member": "Ni2Si, with an excess of Ni", "note": "It's held by Ni on the Si site.", "r²SCAN": 18.8, "PBEsol": 18.5, "RPBE": 18.8}, {"member": "Ni2Si, with an excess of Si", "note": "It's held by a vacancy on the Ni site 4c (number 2).", "r²SCAN": 30.0, "PBEsol": 29.5, "RPBE": 29.6}, {"member": "Ni3Al, with an excess of Al"}, {"member": "Ni3Al, with an excess of Ni"}, {"member": "NiSi2, with an excess of Ni, above the switch", "note": "It's held by Ni on the Si site. By our own energies silicon separates from this compound before it reaches its exact composition. Even beside silicon, Ni would occupy more than 2% of the Si sites at 400 °C in r²SCAN and RPBE, though not in PBEsol, so the real crystal may never be dilute in its defects. As the excess grows another defect takes it over, unless a second phase forms first. In equilibrium at 400 °C, with no vibrations, the fraction of their sites that each has at that switch is about 8e-03 in r²SCAN, 7e-06 in PBEsol and 1e-04 in RPBE.", "r²SCAN": 14.3, "PBEsol": 12.0, "RPBE": 11.2}, {"member": "NiSi2, with an excess of Ni, below the switch", "note": "It's held by a vacancy on the Si site. By our own energies silicon separates from this compound before it reaches its exact composition. Even beside silicon, Ni would occupy more than 2% of the Si sites at 400 °C in r²SCAN and RPBE, though not in PBEsol, so the real crystal may never be dilute in its defects. As the excess grows another defect takes it over, unless a second phase forms first. In equilibrium at 400 °C, with no vibrations, the fraction of their sites that each has at that switch is about 8e-03 in r²SCAN, 7e-06 in PBEsol and 1e-04 in RPBE.", "r²SCAN": 43.5, "PBEsol": 36.9, "RPBE": 35.1}, {"member": "NiSi2, with an excess of Si", "note": "It's held by a vacancy on the Ni site. By our own energies silicon separates from this compound before it reaches its exact composition. Even beside silicon, Ni would occupy more than 2% of the Si sites at 400 °C in r²SCAN and RPBE, though not in PBEsol, so the real crystal may never be dilute in its defects.", "r²SCAN": 26.5, "PBEsol": 22.6, "RPBE": 20.1}, {"member": "Pd2Si, with an excess of Pd, above the switch", "note": "It's held by Pd on the Si site 2c. In r²SCAN this crystal distorts easily beside a defect, by an amount that depends on the cell's shape. As the excess grows another defect takes it over, unless a second phase forms first. In equilibrium at 400 °C, with no vibrations, the fraction of their sites that each has at that switch is about 3e-04 in r²SCAN, 1e-04 in PBEsol and 9e-04 in RPBE. The small cell's value is 17% higher, so the large one's may not have converged. A host atom has moved 0.99 Å from its site, so the name says only how the defect began, and the method is less reliable for it. Even the large cell's outer half moves by 0.07 Å (rms), where under 0.01 is usual, so the defect's resistivity and energy may depend on the cell.", "r²SCAN": 54.6, "PBEsol": 58.1, "RPBE": 51.4}, {"member": "Pd2Si, with an excess of Pd, below the switch", "note": "It's held by Pd between the sites. In r²SCAN this crystal distorts easily beside a defect, by an amount that depends on the cell's shape. As the excess grows another defect takes it over, unless a second phase forms first. In equilibrium at 400 °C, with no vibrations, the fraction of their sites that each has at that switch is about 3e-04 in r²SCAN, 1e-04 in PBEsol and 9e-04 in RPBE. A host atom has moved 0.66 Å from its site, so the name says only how the defect began, and the method is less reliable for it. Even the large cell's outer half moves by 0.06 Å (rms), where under 0.01 is usual, so the defect's resistivity and energy may depend on the cell. Another form lies within 0.04 eV, and may be the real one.", "r²SCAN": 146.0, "PBEsol": 155.0, "RPBE": 139.0}, {"member": "Pd2Si, with an excess of Si", "note": "It's held by Si begun between the sites, with a host atom displaced. In r²SCAN this crystal distorts easily beside a defect, by an amount that depends on the cell's shape. A host atom has moved 1.39 Å from its site, so the name says only how the defect began, and the method is less reliable for it. Its r²SCAN energy of formation is about 0.3 eV lower than in the small cell, and so may not have converged. Even the large cell's outer half moves by 0.06 Å (rms), where under 0.01 is usual, so the defect's resistivity and energy may depend on the cell. In r²SCAN, PBEsol, RPBE and LAK the program warns that the defect's disturbance fills the supercell.", "r²SCAN": 56.7, "PBEsol": 60.9, "RPBE": 53.6}, {"member": "RhAl, with an excess of Al", "note": "It's held by a vacancy on the Rh site. The small cell's value is 33% higher, so the large one's may not have converged.", "r²SCAN": 10.4, "PBEsol": 10.2, "RPBE": 9.7}, {"member": "RhAl, with an excess of Rh", "note": "It's held by a vacancy on the Al site. The small cell's value is 31% higher, so the large one's may not have converged.", "r²SCAN": 9.74, "PBEsol": 9.3, "RPBE": 9.14}, {"member": "Ru2Al3, with an excess of Al", "note": "It's held by Al on the Ru site.", "r²SCAN": 44.4, "PBEsol": 43.6, "RPBE": 44.7}, {"member": "Ru2Al3, with an excess of Ru", "note": "It's held by Ru on the Al site 2a.", "r²SCAN": 54.1, "PBEsol": 64.0, "RPBE": 61.3}, {"member": "RuSi (CsCl type), with an excess of Ru", "note": "It's held by a vacancy on the Si site. The small cell's value is 88% higher, so the large one's may not have converged. Its r²SCAN energy of formation is about 0.4 eV lower than in the small cell, and so may not have converged. In r²SCAN, PBEsol, RPBE and LAK the program warns that the defect's disturbance fills the supercell.", "r²SCAN": 18.6, "PBEsol": 16.7, "RPBE": 16.0}, {"member": "RuSi (CsCl type), with an excess of Si", "note": "It's held by a vacancy on the Ru site. The small cell's value is 25% higher, so the large one's may not have converged.", "r²SCAN": 7.98, "PBEsol": 7.74, "RPBE": 7.74}, {"member": "TaSi2, with an excess of Si", "note": "It's held by a vacancy on the Ta site.", "r²SCAN": 103.0, "PBEsol": 102.0, "RPBE": 101.0}, {"member": "TaSi2, with an excess of Ta, above the switch", "note": "It's held by Ta on the Si site. As the excess grows another defect takes it over, unless a second phase forms first. In equilibrium at 400 °C, with no vibrations, the fraction of their sites that each has at that switch is about 4e-10 in r²SCAN, 5e-12 in PBEsol and 7e-09 in RPBE.", "r²SCAN": 53.3, "PBEsol": 55.2, "RPBE": 54.5}, {"member": "TaSi2, with an excess of Ta, below the switch", "note": "It's held by a vacancy on the Si site. As the excess grows another defect takes it over, unless a second phase forms first. In equilibrium at 400 °C, with no vibrations, the fraction of their sites that each has at that switch is about 4e-10 in r²SCAN, 5e-12 in PBEsol and 7e-09 in RPBE.", "r²SCAN": 139.0, "PBEsol": 134.0, "RPBE": 131.0}, {"member": "TiAl, with an excess of Al"}, {"member": "TiAl, with an excess of Ti"}, {"member": "TiSi2 (C49), with an excess of Si", "note": "It's held by a vacancy on the Ti site.", "r²SCAN": 128.0, "PBEsol": 120.0, "RPBE": 130.0}, {"member": "TiSi2 (C49), with an excess of Ti, above the switch", "note": "It's held by a vacancy on the Si site 4c (number 1) or, by the method, Ti on the Si site 4c (number 1). As the excess grows another defect takes it over, unless a second phase forms first. In equilibrium at 400 °C, with no vibrations, the fraction of their sites that each has at that switch is about 8e-04 in PBEsol. In r²SCAN and RPBE there's none while they're dilute.", "r²SCAN": 125.0, "PBEsol": 39.1, "RPBE": 135.0}, {"member": "TiSi2 (C49), with an excess of Ti, below the switch", "note": "It's held by a vacancy on the Si site 4c (number 1). As the excess grows another defect takes it over, unless a second phase forms first. In equilibrium at 400 °C, with no vibrations, the fraction of their sites that each has at that switch is about 8e-04 in PBEsol. In r²SCAN and RPBE there's none while they're dilute.", "r²SCAN": 125.0, "PBEsol": 116.0, "RPBE": 135.0}, {"member": "ZrSi2, with an excess of Si", "note": "It's held by a vacancy on the Zr site.", "r²SCAN": 67.0, "PBEsol": 65.1, "RPBE": 61.0}, {"member": "ZrSi2, with an excess of Zr", "note": "It's held by a vacancy on the Si site 4c (number 1). The small cell's value is 19% higher, so the large one's may not have converged.", "r²SCAN": 103.0, "PBEsol": 94.8, "RPBE": 95.7}, {"member": "Al2Ca, with an excess of Al", "note": "It's held by Al on the Ca site.", "r²SCAN": 5.82, "PBEsol": 6.06, "RPBE": 5.96}, {"member": "Al2Ca, with an excess of Ca, above the switch", "note": "It's held by Ca on the Al site. As the excess grows another defect takes it over, unless a second phase forms first. In equilibrium at 400 °C, with no vibrations, the fraction of their sites that each has at that switch is about 3e-08 in r²SCAN, 4e-09 in PBEsol and 9e-08 in RPBE.", "r²SCAN": 17.4, "PBEsol": 16.6, "RPBE": 15.6}, {"member": "Al2Ca, with an excess of Ca, below the switch", "note": "It's held by a vacancy on the Al site. As the excess grows another defect takes it over, unless a second phase forms first. In equilibrium at 400 °C, with no vibrations, the fraction of their sites that each has at that switch is about 3e-08 in r²SCAN, 4e-09 in PBEsol and 9e-08 in RPBE.", "r²SCAN": 50.4, "PBEsol": 47.4, "RPBE": 45.9}, {"member": "Al2La, with an excess of Al, above the switch", "note": "It's held by Al bound to a vacancy on the La site. As the excess grows another defect takes it over, unless a second phase forms first. In equilibrium at 400 °C, with no vibrations, the fraction of their sites that each has at that switch is about 3e-05 in r²SCAN, 4e-11 in PBEsol and 3e-05 in RPBE.", "r²SCAN": 38.1, "PBEsol": 35.2, "RPBE": 38.1}, {"member": "Al2La, with an excess of Al, below the switch", "note": "It's held by a vacancy on the La site. As the excess grows another defect takes it over, unless a second phase forms first. In equilibrium at 400 °C, with no vibrations, the fraction of their sites that each has at that switch is about 3e-05 in r²SCAN, 4e-11 in PBEsol and 3e-05 in RPBE.", "r²SCAN": 47.9, "PBEsol": 44.7, "RPBE": 48.4}, {"member": "Al2La, with an excess of La, above the switch", "note": "It's held by La on the Al site. As the excess grows another defect takes it over, unless a second phase forms first. In equilibrium at 400 °C, with no vibrations, the fraction of their sites that each has at that switch is about 4e-08 in r²SCAN, 1e-09 in PBEsol and 3e-08 in RPBE.", "r²SCAN": 58.2, "PBEsol": 54.0, "RPBE": 53.4}, {"member": "Al2La, with an excess of La, below the switch", "note": "It's held by a vacancy on the Al site. As the excess grows another defect takes it over, unless a second phase forms first. In equilibrium at 400 °C, with no vibrations, the fraction of their sites that each has at that switch is about 4e-08 in r²SCAN, 1e-09 in PBEsol and 3e-08 in RPBE.", "r²SCAN": 82.8, "PBEsol": 78.3, "RPBE": 76.8}, {"member": "Al2Lu, with an excess of Al", "note": "It's held by Al on the Lu site.", "r²SCAN": 20.4, "PBEsol": 21.7, "RPBE": 20.1}, {"member": "Al2Lu, with an excess of Lu, above the switch", "note": "It's held by Lu on the Al site. As the excess grows another defect takes it over, unless a second phase forms first. In equilibrium at 400 °C, with no vibrations, the fraction of their sites that each has at that switch is about 2e-13 in r²SCAN and 1e-11 in RPBE. In PBEsol there's none while they're dilute.", "r²SCAN": 37.5, "PBEsol": 36.8, "RPBE": 35.1}, {"member": "Al2Lu, with an excess of Lu, below the switch", "note": "It's held by a vacancy on the Al site or, by the method, Lu on the Al site. As the excess grows another defect takes it over, unless a second phase forms first. In equilibrium at 400 °C, with no vibrations, the fraction of their sites that each has at that switch is about 2e-13 in r²SCAN and 1e-11 in RPBE. In PBEsol there's none while they're dilute.", "r²SCAN": 74.4, "PBEsol": 36.8, "RPBE": 69.9}, {"member": "Al2Sc, with an excess of Al", "note": "It's held by Al on the Sc site.", "r²SCAN": 17.1, "PBEsol": 18.5, "RPBE": 18.2}, {"member": "Al2Sc, with an excess of Sc", "note": "It's held by Sc on the Al site.", "r²SCAN": 34.4, "PBEsol": 36.1, "RPBE": 34.5}, {"member": "Al2Ti, with an excess of Al", "note": "It's held by Al on the Ti site.", "r²SCAN": 38.4, "PBEsol": 39.0, "RPBE": 40.1}, {"member": "Al2Ti, with an excess of Ti", "note": "It's held by Ti on the Al site 2b. It has a moment only in r²SCAN, and r²SCAN tends to overstate metals' moments.", "r²SCAN": 23.4, "PBEsol": 32.7, "RPBE": 32.1}, {"member": "Al2Y, with an excess of Al, above the switch", "note": "It's held by Al on the Y site. As the excess grows another defect takes it over, unless a second phase forms first. In equilibrium at 400 °C, with no vibrations, the fraction of their sites that each has at that switch is about 2e-11 in r²SCAN and 6e-12 in RPBE. In PBEsol there's none while they're dilute.", "r²SCAN": 29.7, "PBEsol": 32.4, "RPBE": 29.8}, {"member": "Al2Y, with an excess of Al, below the switch", "note": "It's held by a vacancy on the Y site or, by the method, Al on the Y site. As the excess grows another defect takes it over, unless a second phase forms first. In equilibrium at 400 °C, with no vibrations, the fraction of their sites that each has at that switch is about 2e-11 in r²SCAN and 6e-12 in RPBE. In PBEsol there's none while they're dilute.", "r²SCAN": 61.1, "PBEsol": 32.4, "RPBE": 56.1}, {"member": "Al2Y, with an excess of Y, above the switch", "note": "It's held by Y on the Al site. As the excess grows another defect takes it over, unless a second phase forms first. In equilibrium at 400 °C, with no vibrations, the fraction of their sites that each has at that switch is about 1e-12 in r²SCAN, 5e-13 in PBEsol and 1e-11 in RPBE.", "r²SCAN": 52.0, "PBEsol": 48.8, "RPBE": 49.1}, {"member": "Al2Y, with an excess of Y, below the switch", "note": "It's held by a vacancy on the Al site. As the excess grows another defect takes it over, unless a second phase forms first. In equilibrium at 400 °C, with no vibrations, the fraction of their sites that each has at that switch is about 1e-12 in r²SCAN, 5e-13 in PBEsol and 1e-11 in RPBE.", "r²SCAN": 77.7, "PBEsol": 80.1, "RPBE": 82.2}, {"member": "Al3Hf, with an excess of Al, above the switch", "note": "It's held by Al on the Hf site. As the excess grows another defect takes it over, unless a second phase forms first. In equilibrium at 400 °C, with no vibrations, the fraction of their sites that each has at that switch is about 9e-05 in r²SCAN, 8e-07 in PBEsol and 9e-06 in RPBE.", "r²SCAN": 27.0, "PBEsol": 27.2, "RPBE": 26.5}, {"member": "Al3Hf, with an excess of Al, below the switch", "note": "It's held by Al begun between the sites, with a host atom displaced. As the excess grows another defect takes it over, unless a second phase forms first. In equilibrium at 400 °C, with no vibrations, the fraction of their sites that each has at that switch is about 9e-05 in r²SCAN, 8e-07 in PBEsol and 9e-06 in RPBE. A host atom has moved 1.20 Å from its site, so the name says only how the defect began, and the method is less reliable for it. Another form lies within 0.04 eV, and may be the real one.", "r²SCAN": 22.6, "PBEsol": 22.5, "RPBE": 22.7}, {"member": "Al3Hf, with an excess of Hf", "note": "It's held by Hf on the Al site 2b. Spin–orbit coupling, which these values lack, raises the small cell's by 15%.", "r²SCAN": 7.91, "PBEsol": 8.28, "RPBE": 7.82}, {"member": "Al3Li, with an excess of Al", "note": "It's held by Al on the Li site. In PBEsol and RPBE one defect would take over 2% of its sites at 400 °C even at the exact composition, so the dilute model is doubtful.", "r²SCAN": 1.78, "PBEsol": 1.72, "RPBE": 1.71}, {"member": "Al3Li, with an excess of Li", "note": "It's held by Li on the Al site. In PBEsol and RPBE one defect would take over 2% of its sites at 400 °C even at the exact composition, so the dilute model is doubtful.", "r²SCAN": 3.09, "PBEsol": 2.9, "RPBE": 2.94}, {"member": "Al3Lu, with an excess of Al, above the switch", "note": "It's held by a vacancy on the Lu site or, by the method, Al on the Lu site. As the excess grows another defect takes it over, unless a second phase forms first. In equilibrium at 400 °C, with no vibrations, the fraction of their sites that each has at that switch is about 2e-05 in PBEsol and 6e-03 in RPBE. In r²SCAN there's none while they're dilute.", "r²SCAN": 16.7, "PBEsol": 10.7, "RPBE": 11.0}, {"member": "Al3Lu, with an excess of Al, below the switch", "note": "It's held by a vacancy on the Lu site. As the excess grows another defect takes it over, unless a second phase forms first. In equilibrium at 400 °C, with no vibrations, the fraction of their sites that each has at that switch is about 2e-05 in PBEsol and 6e-03 in RPBE. In r²SCAN there's none while they're dilute.", "r²SCAN": 16.7, "PBEsol": 16.4, "RPBE": 15.9}, {"member": "Al3Lu, with an excess of Lu, above the switch", "note": "It's held by Lu on the Al site. As the excess grows another defect takes it over, unless a second phase forms first. In equilibrium at 400 °C, with no vibrations, the fraction of their sites that each has at that switch is about 7e-08 in r²SCAN, 6e-09 in PBEsol and 8e-07 in RPBE.", "r²SCAN": 17.1, "PBEsol": 18.6, "RPBE": 16.8}, {"member": "Al3Lu, with an excess of Lu, below the switch", "note": "It's held by a vacancy on the Al site. As the excess grows another defect takes it over, unless a second phase forms first. In equilibrium at 400 °C, with no vibrations, the fraction of their sites that each has at that switch is about 7e-08 in r²SCAN, 6e-09 in PBEsol and 8e-07 in RPBE.", "r²SCAN": 44.4, "PBEsol": 44.0, "RPBE": 45.6}, {"member": "Al3Ni, with an excess of Al", "note": "It's held by a vacancy on the Ni site.", "r²SCAN": 18.1, "PBEsol": 16.7, "RPBE": 16.7}, {"member": "Al3Ni, with an excess of Ni", "note": "It's held by Ni on the Al site 8d.", "r²SCAN": 23.1, "PBEsol": 20.8, "RPBE": 20.5}, {"member": "Al3Y, with an excess of Al", "note": "It's held by Al on the Y site.", "r²SCAN": 27.9, "PBEsol": 28.7, "RPBE": 28.5}, {"member": "Al3Y, with an excess of Y, above the switch", "note": "It's held by Y on the Al site. As the excess grows another defect takes it over, unless a second phase forms first. In equilibrium at 400 °C, with no vibrations, the fraction of their sites that each has at that switch is about 9e-10 in r²SCAN, 4e-10 in PBEsol and 1e-08 in RPBE.", "r²SCAN": 44.7, "PBEsol": 46.9, "RPBE": 44.9}, {"member": "Al3Y, with an excess of Y, below the switch", "note": "It's held by a vacancy on the Al site. As the excess grows another defect takes it over, unless a second phase forms first. In equilibrium at 400 °C, with no vibrations, the fraction of their sites that each has at that switch is about 9e-10 in r²SCAN, 4e-10 in PBEsol and 1e-08 in RPBE.", "r²SCAN": 153.0, "PBEsol": 152.0, "RPBE": 155.0}, {"member": "Al3Zr (L12), with an excess of Al", "note": "It's held by a vacancy on the Zr site.", "r²SCAN": 13.7, "PBEsol": 13.2, "RPBE": 12.8}, {"member": "Al3Zr (L12), with an excess of Zr, above the switch", "note": "It's held by Zr on the Al site. As the excess grows another defect takes it over, unless a second phase forms first. In equilibrium at 400 °C, with no vibrations, the fraction of their sites that each has at that switch is about 4e-04 in r²SCAN, 4e-05 in PBEsol and 8e-04 in RPBE.", "r²SCAN": 18.4, "PBEsol": 18.4, "RPBE": 18.3}, {"member": "Al3Zr (L12), with an excess of Zr, below the switch", "note": "It's held by a vacancy on the Al site. As the excess grows another defect takes it over, unless a second phase forms first. In equilibrium at 400 °C, with no vibrations, the fraction of their sites that each has at that switch is about 4e-04 in r²SCAN, 4e-05 in PBEsol and 8e-04 in RPBE.", "r²SCAN": 20.8, "PBEsol": 19.4, "RPBE": 19.9}, {"member": "Al4Ca, with an excess of Al", "note": "It's held by a vacancy on the Ca site or, by the method, Al on the Ca site.", "r²SCAN": 7.11, "PBEsol": 8.56, "RPBE": 6.31}, {"member": "Al4Ca, with an excess of Ca", "note": "It's held by a vacancy on the Al site 4e or, by the method, a vacancy on the Al site 4d. A host atom has moved 0.67 Å from its site, so the name says only how the defect began, and the method is less reliable for it.", "r²SCAN": 87.0, "PBEsol": 86.5, "RPBE": 99.0}, {"member": "Al5Mo, with an excess of Al", "note": "It's held by Al on the Mo site.", "r²SCAN": 68.3, "PBEsol": 67.5, "RPBE": 68.7}, {"member": "Al5Mo, with an excess of Mo, above the switch", "note": "It's held by Mo on the Al site 12c or, by the method, Mo on the Al site 18e. As the excess grows another defect takes it over, unless a second phase forms first. In equilibrium at 400 °C, with no vibrations, the fraction of their sites that each has at that switch is about 9e-06 in r²SCAN, 8e-06 in PBEsol and 9e-05 in RPBE.", "r²SCAN": 51.4, "PBEsol": 52.9, "RPBE": 100.0}, {"member": "Al5Mo, with an excess of Mo, below the switch", "note": "It's held by a vacancy on the Al site 18e. As the excess grows another defect takes it over, unless a second phase forms first. In equilibrium at 400 °C, with no vibrations, the fraction of their sites that each has at that switch is about 9e-06 in r²SCAN, 8e-06 in PBEsol and 9e-05 in RPBE. The small cell's value is 16% higher, so the large one's may not have converged.", "r²SCAN": 69.0, "PBEsol": 67.8, "RPBE": 69.0}, {"member": "AuAl, with an excess of Al, above the switch", "note": "It's held by Al on the Au site 2e (number 1) or, by the method, Al on the Au site 2e (number 2). As the excess grows another defect takes it over, unless a second phase forms first. In equilibrium at 400 °C, with no vibrations, the fraction of their sites that each has at that switch is about 3e-05 in r²SCAN, 1e-06 in PBEsol and 4e-05 in RPBE.", "r²SCAN": 7.73, "PBEsol": 6.9, "RPBE": 6.71}, {"member": "AuAl, with an excess of Al, below the switch", "note": "It's held by a vacancy on the Au site 2e (number 2). As the excess grows another defect takes it over, unless a second phase forms first. In equilibrium at 400 °C, with no vibrations, the fraction of their sites that each has at that switch is about 3e-05 in r²SCAN, 1e-06 in PBEsol and 4e-05 in RPBE.", "r²SCAN": 16.4, "PBEsol": 15.0, "RPBE": 14.4}, {"member": "AuAl, with an excess of Au, above the switch", "note": "It's held by Au on the Al site 2e (number 1). As the excess grows another defect takes it over, unless a second phase forms first. In equilibrium at 400 °C, with no vibrations, the fraction of their sites that each has at that switch is about 4e-04 in r²SCAN, 8e-07 in PBEsol and 8e-03 in RPBE.", "r²SCAN": 8.87, "PBEsol": 7.9, "RPBE": 7.8}, {"member": "AuAl, with an excess of Au, below the switch", "note": "It's held by a vacancy on the Al site 2e (number 2). As the excess grows another defect takes it over, unless a second phase forms first. In equilibrium at 400 °C, with no vibrations, the fraction of their sites that each has at that switch is about 4e-04 in r²SCAN, 8e-07 in PBEsol and 8e-03 in RPBE.", "r²SCAN": 24.4, "PBEsol": 21.8, "RPBE": 22.4}, {"member": "AuAl2, with an excess of Al", "note": "It's held by Al on the Au site. Spin–orbit coupling, which these values lack, raises the small cell's by 31%.", "r²SCAN": 2.38, "PBEsol": 2.25, "RPBE": 2.26}, {"member": "AuAl2, with an excess of Au, above the switch", "note": "It's held by Au on the Al site. As the excess grows another defect takes it over, unless a second phase forms first. In equilibrium at 400 °C, with no vibrations, the fraction of their sites that each has at that switch is about 3e-09 in PBEsol. In r²SCAN and RPBE there's none while they're dilute. Spin–orbit coupling, which these values lack, raises the small cell's by 41%.", "r²SCAN": 5.17, "PBEsol": 4.62, "RPBE": 4.5}, {"member": "AuAl2, with an excess of Au, below the switch", "note": "It's held by Au on the Al site or, by the method, Au between the sites. As the excess grows another defect takes it over, unless a second phase forms first. In equilibrium at 400 °C, with no vibrations, the fraction of their sites that each has at that switch is about 3e-09 in PBEsol. In r²SCAN and RPBE there's none while they're dilute. Spin–orbit coupling, which these values lack, raises the small cell's by 41%. Spin–orbit coupling, which these values lack, raises the small cell's by 45%.", "r²SCAN": 5.17, "PBEsol": 6.0, "RPBE": 4.5}, {"member": "CaSi, with an excess of Ca", "note": "It's held by a vacancy on the Si site.", "r²SCAN": 114.0, "PBEsol": 87.2, "RPBE": 101.0}, {"member": "CaSi, with an excess of Si, above the switch", "note": "It's held by Si bound to a vacancy on the Ca site. As the excess grows another defect takes it over, unless a second phase forms first. In equilibrium at 400 °C, with no vibrations, the fraction of their sites that each has at that switch is about 2e-04 in r²SCAN, 7e-10 in PBEsol and 2e-04 in RPBE.", "r²SCAN": 56.9, "PBEsol": 48.7, "RPBE": 48.9}, {"member": "CaSi, with an excess of Si, below the switch", "note": "It's held by a vacancy on the Ca site. As the excess grows another defect takes it over, unless a second phase forms first. In equilibrium at 400 °C, with no vibrations, the fraction of their sites that each has at that switch is about 2e-04 in r²SCAN, 7e-10 in PBEsol and 2e-04 in RPBE.", "r²SCAN": 67.2, "PBEsol": 55.4, "RPBE": 57.0}, {"member": "CaSi2, with an excess of Ca", "note": "It's held by a vacancy on the Si site 6c (number 1).", "r²SCAN": 264.0, "PBEsol": 200.0, "RPBE": 249.0}, {"member": "CaSi2, with an excess of Si, above the switch", "note": "It's held by a vacancy on the Ca site or, by the method, Si bound to a vacancy on the Ca site. As the excess grows another defect takes it over, unless a second phase forms first. In equilibrium at 400 °C, with no vibrations, the fraction of their sites that each has at that switch is about 1e-03 in PBEsol. In r²SCAN and RPBE there's none while they're dilute. The small cell's value is 19% lower, so the large one's may not have converged.", "r²SCAN": 59.5, "PBEsol": 23.2, "RPBE": 51.3}, {"member": "CaSi2, with an excess of Si, below the switch", "note": "It's held by a vacancy on the Ca site. As the excess grows another defect takes it over, unless a second phase forms first. In equilibrium at 400 °C, with no vibrations, the fraction of their sites that each has at that switch is about 1e-03 in PBEsol. In r²SCAN and RPBE there's none while they're dilute.", "r²SCAN": 59.5, "PBEsol": 46.6, "RPBE": 51.3}, {"member": "Cr3Si, with an excess of Cr"}, {"member": "Cr3Si, with an excess of Si"}, {"member": "Cu2Al3, with an excess of Al", "note": "It's held by a vacancy on the Cu site. In RPBE one defect would take over 2% of its sites at 400 °C even at the exact composition, so the dilute model is doubtful.", "r²SCAN": 6.63, "PBEsol": 6.38, "RPBE": 6.07}, {"member": "Cu2Al3, with an excess of Cu", "note": "It's held by Cu on the Al site 1a. In RPBE one defect would take over 2% of its sites at 400 °C even at the exact composition, so the dilute model is doubtful.", "r²SCAN": 4.61, "PBEsol": 3.93, "RPBE": 3.66}, {"member": "Cu3Al, with an excess of Al", "note": "It's held by Al on the Cu site 4e.", "r²SCAN": 2.52, "PBEsol": 2.46, "RPBE": 2.28}, {"member": "Cu3Al, with an excess of Cu", "note": "It's held by Cu on the Al site.", "r²SCAN": 2.77, "PBEsol": 2.66, "RPBE": 2.61}, {"member": "Hf2Si, with an excess of Hf, above the switch", "note": "It's held by a vacancy on the Si site or, by the method, Hf on the Si site. As the excess grows another defect takes it over, unless a second phase forms first. In equilibrium at 400 °C, with no vibrations, the fraction of their sites that each has at that switch is about 1e-06 in PBEsol. In r²SCAN and RPBE there's none while they're dilute.", "r²SCAN": 35.0, "PBEsol": 80.7, "RPBE": 31.7}, {"member": "Hf2Si, with an excess of Hf, below the switch", "note": "It's held by a vacancy on the Si site. As the excess grows another defect takes it over, unless a second phase forms first. In equilibrium at 400 °C, with no vibrations, the fraction of their sites that each has at that switch is about 1e-06 in PBEsol. In r²SCAN and RPBE there's none while they're dilute.", "r²SCAN": 35.0, "PBEsol": 28.7, "RPBE": 31.7}, {"member": "Hf2Si, with an excess of Si", "note": "It's held by Si on the Hf site.", "r²SCAN": 28.6, "PBEsol": 25.4, "RPBE": 26.8}, {"member": "HfAl, with an excess of Al", "note": "It's held by Al on the Hf site.", "r²SCAN": 29.7, "PBEsol": 31.7, "RPBE": 30.7}, {"member": "HfAl, with an excess of Hf", "note": "It's held by Hf on the Al site.", "r²SCAN": 32.7, "PBEsol": 34.5, "RPBE": 32.9}, {"member": "HfSi2, with an excess of Hf", "note": "It's held by a vacancy on the Si site 4c (number 2). The small cell's value is 16% higher, so the large one's may not have converged.", "r²SCAN": 92.7, "PBEsol": 85.5, "RPBE": 85.2}, {"member": "HfSi2, with an excess of Si", "note": "It's held by a vacancy on the Hf site.", "r²SCAN": 59.7, "PBEsol": 56.4, "RPBE": 51.1}, {"member": "LaSi2, with an excess of La", "note": "It's held by a vacancy on the Si site.", "r²SCAN": 61.2, "PBEsol": 57.6, "RPBE": 63.9}, {"member": "LaSi2, with an excess of Si, above the switch", "note": "It's held by a vacancy on the La site or, by the method, Si bound to a vacancy on the La site. As the excess grows another defect takes it over, unless a second phase forms first. In equilibrium at 400 °C, with no vibrations, the fraction of their sites that each has at that switch is about 8e-04 in PBEsol. In r²SCAN and RPBE there's none while they're dilute.", "r²SCAN": 17.7, "PBEsol": 13.5, "RPBE": 17.8}, {"member": "LaSi2, with an excess of Si, below the switch", "note": "It's held by a vacancy on the La site. As the excess grows another defect takes it over, unless a second phase forms first. In equilibrium at 400 °C, with no vibrations, the fraction of their sites that each has at that switch is about 8e-04 in PBEsol. In r²SCAN and RPBE there's none while they're dilute.", "r²SCAN": 17.7, "PBEsol": 16.0, "RPBE": 17.8}, {"member": "LuSi, with an excess of Lu", "note": "It's held by a vacancy on the Si site.", "r²SCAN": 122.0, "PBEsol": 114.0, "RPBE": 119.0}, {"member": "LuSi, with an excess of Si, above the switch", "note": "It's held by Si bound to a vacancy on the Lu site. As the excess grows another defect takes it over, unless a second phase forms first. In equilibrium at 400 °C, with no vibrations, the fraction of their sites that each has at that switch is about 1e-10 in r²SCAN, 2e-15 in PBEsol and 4e-10 in RPBE.", "r²SCAN": 44.7, "PBEsol": 42.8, "RPBE": 41.8}, {"member": "LuSi, with an excess of Si, below the switch", "note": "It's held by a vacancy on the Lu site. As the excess grows another defect takes it over, unless a second phase forms first. In equilibrium at 400 °C, with no vibrations, the fraction of their sites that each has at that switch is about 1e-10 in r²SCAN, 2e-15 in PBEsol and 4e-10 in RPBE.", "r²SCAN": 87.0, "PBEsol": 83.8, "RPBE": 82.0}, {"member": "Mo5Si3, with an excess of Mo", "note": "It's held by Mo on the Si site 8h.", "r²SCAN": 57.5, "PBEsol": 58.5, "RPBE": 59.1}, {"member": "Mo5Si3, with an excess of Si, above the switch", "note": "It's held by Si on the Mo site 4b. As the excess grows another defect takes it over, unless a second phase forms first. In equilibrium at 400 °C, with no vibrations, the fraction of their sites that each has at that switch is about 9e-07 in r²SCAN, 1e-08 in PBEsol and 6e-06 in RPBE.", "r²SCAN": 25.6, "PBEsol": 24.6, "RPBE": 25.5}, {"member": "Mo5Si3, with an excess of Si, below the switch", "note": "It's held by a vacancy on the Mo site 4b. As the excess grows another defect takes it over, unless a second phase forms first. In equilibrium at 400 °C, with no vibrations, the fraction of their sites that each has at that switch is about 9e-07 in r²SCAN, 1e-08 in PBEsol and 6e-06 in RPBE.", "r²SCAN": 113.0, "PBEsol": 106.0, "RPBE": 110.0}, {"member": "Ni3Si, with an excess of Ni", "note": "It's held by Ni on the Si site. Its final runs have a smearing of 0.03 eV, in place of our usual 0.1, unless this note says otherwise. In r²SCAN its runs keep a smearing of 0.1 eV, since with 0.03 a fifth or more of the host's atoms have a moment, so the value may depend on the smearing, even by half or more. It has a moment only in r²SCAN, and r²SCAN tends to overstate metals' moments.", "r²SCAN": 61.1, "PBEsol": 60.5, "RPBE": 63.4}, {"member": "Ni3Si, with an excess of Si", "note": "It's held by Si on the Ni site. Its final runs have a smearing of 0.03 eV, in place of our usual 0.1, unless this note says otherwise. The small cell's value is 25% higher, so the large one's may not have converged.", "r²SCAN": 51.4, "PBEsol": 58.9, "RPBE": 56.9}, {"member": "Ni5Al3, with an excess of Al", "note": "It's held by Al on the Ni site 2a.", "PBEsol": 22.1, "RPBE": 22.1}, {"member": "Ni5Al3, with an excess of Ni", "note": "It's held by Ni on the Al site 2b.", "r²SCAN": 11.4, "PBEsol": 11.2, "RPBE": 11.6}, {"member": "Os2Al3, with an excess of Al", "note": "It's held by Al on the Os site. Spin–orbit coupling, which these values lack, raises the small cell's by 25%.", "r²SCAN": 54.2, "PBEsol": 51.5, "RPBE": 53.7}, {"member": "Os2Al3, with an excess of Os", "note": "It's held by Os on the Al site 2a.", "r²SCAN": 57.5, "PBEsol": 61.2, "RPBE": 59.2}, {"member": "OsAl, with an excess of Al", "note": "It's held by Al on the Os site. Spin–orbit coupling, which these values lack, raises the small cell's by 21%.", "r²SCAN": 7.68, "PBEsol": 7.69, "RPBE": 7.81}, {"member": "OsAl, with an excess of Os", "r²SCAN": 5.78, "PBEsol": 6.42, "RPBE": 6.33}, {"member": "OsSi (CsCl type), with an excess of Os", "note": "It's held by a vacancy on the Si site. Its final runs have a smearing of 0.03 eV, in place of our usual 0.1, unless this note says otherwise. The small cell's value is 59% higher, so the large one's may not have converged. Its r²SCAN energy of formation is about 0.5 eV lower than in the small cell, and so may not have converged. Spin–orbit coupling, which these values lack, raises the small cell's by 136%. In r²SCAN, PBEsol and RPBE the program warns that the defect's disturbance fills the supercell.", "r²SCAN": 17.2, "PBEsol": 15.1, "RPBE": 14.1}, {"member": "OsSi (CsCl type), with an excess of Si", "note": "It's held by a vacancy on the Os site. Its final runs have a smearing of 0.03 eV, in place of our usual 0.1, unless this note says otherwise. The small cell's value is 29% higher, so the large one's may not have converged. Spin–orbit coupling, which these values lack, raises the small cell's by 115%. In r²SCAN, PBEsol and LAK the program warns that the defect's disturbance fills the supercell.", "r²SCAN": 8.76, "PBEsol": 8.5, "RPBE": 8.24}, {"member": "Pd2Al3, with an excess of Al", "note": "It's held by Al on the Pd site.", "r²SCAN": 7.89, "PBEsol": 7.44, "RPBE": 7.31}, {"member": "Pd2Al3, with an excess of Pd", "note": "It's held by Pd between the sites.", "r²SCAN": 11.5, "PBEsol": 11.2, "RPBE": 10.5}, {"member": "PdAl, with an excess of Al", "note": "It's held by Al on the Pd site.", "r²SCAN": 15.0, "PBEsol": 15.5, "RPBE": 13.3}, {"member": "PdAl, with an excess of Pd", "note": "It's held by Pd on the Al site.", "r²SCAN": 42.4, "PBEsol": 43.7, "RPBE": 38.2}, {"member": "PdSi, with an excess of Pd, above the switch", "note": "It's held by a vacancy on the Si site or, by the method, Pd on the Si site. As the excess grows another defect takes it over, unless a second phase forms first. In equilibrium at 400 °C, with no vibrations, the fraction of their sites that each has at that switch is about 6e-03 in PBEsol. In r²SCAN and RPBE there's none while they're dilute.", "r²SCAN": 32.6, "PBEsol": 14.4, "RPBE": 33.6}, {"member": "PdSi, with an excess of Pd, below the switch", "note": "It's held by a vacancy on the Si site. As the excess grows another defect takes it over, unless a second phase forms first. In equilibrium at 400 °C, with no vibrations, the fraction of their sites that each has at that switch is about 6e-03 in PBEsol. In r²SCAN and RPBE there's none while they're dilute.", "r²SCAN": 32.6, "PBEsol": 30.8, "RPBE": 33.6}, {"member": "PdSi, with an excess of Si, above the switch", "note": "It's held by Si on the Pd site. As the excess grows another defect takes it over, unless a second phase forms first. In equilibrium at 400 °C, with no vibrations, the fraction of their sites that each has at that switch is about 2e-02 in r²SCAN, 6e-03 in PBEsol and 5e-03 in RPBE.", "r²SCAN": 32.2, "PBEsol": 32.4, "RPBE": 33.8}, {"member": "PdSi, with an excess of Si, below the switch", "note": "It's held by a vacancy on the Pd site. As the excess grows another defect takes it over, unless a second phase forms first. In equilibrium at 400 °C, with no vibrations, the fraction of their sites that each has at that switch is about 2e-02 in r²SCAN, 6e-03 in PBEsol and 5e-03 in RPBE.", "r²SCAN": 36.2, "PBEsol": 35.8, "RPBE": 35.6}, {"member": "Pt2Al3, with an excess of Al, above the switch", "note": "It's held by Al on the Pt site. As the excess grows another defect takes it over, unless a second phase forms first. In equilibrium at 400 °C, with no vibrations, the fraction of their sites that each has at that switch is about 4e-10 in r²SCAN and 1e-07 in PBEsol. The values that follow are for below the first switch and above the last.", "r²SCAN": 9.25, "PBEsol": 8.87, "RPBE": 8.84}, {"member": "Pt2Al3, with an excess of Al, below the switch", "note": "It's held by Al between the sites. As the excess grows another defect takes it over, unless a second phase forms first. In equilibrium at 400 °C, with no vibrations, the fraction of their sites that each has at that switch is about 4e-10 in r²SCAN and 1e-07 in PBEsol. The values that follow are for below the first switch and above the last.", "r²SCAN": 11.6, "PBEsol": 11.3, "RPBE": 11.8}, {"member": "Pt2Al3, with an excess of Pt", "note": "It's held by Pt between the sites. Spin–orbit coupling, which these values lack, raises the small cell's by 53%.", "r²SCAN": 28.8, "PBEsol": 27.7, "RPBE": 26.0}, {"member": "Pt2Si, with an excess of Pt", "note": "It's held by a vacancy on the Si site. Spin–orbit coupling, which these values lack, raises the small cell's by 21%.", "r²SCAN": 7.96, "PBEsol": 7.86, "RPBE": 8.01}, {"member": "Pt2Si, with an excess of Si, above the switch", "note": "It's held by Si on the Pt site. As the excess grows another defect takes it over, unless a second phase forms first. In equilibrium at 400 °C, with no vibrations, the fraction of their sites that each has at that switch is about 1e-02 in r²SCAN, 1e-04 in PBEsol and 2e-02 in RPBE. Spin–orbit coupling, which these values lack, raises the small cell's by 16%.", "r²SCAN": 18.6, "PBEsol": 18.9, "RPBE": 21.1}, {"member": "Pt2Si, with an excess of Si, below the switch", "note": "It's held by a vacancy on the Pt site. As the excess grows another defect takes it over, unless a second phase forms first. In equilibrium at 400 °C, with no vibrations, the fraction of their sites that each has at that switch is about 1e-02 in r²SCAN, 1e-04 in PBEsol and 2e-02 in RPBE. Spin–orbit coupling, which these values lack, raises the small cell's by 38%.", "r²SCAN": 20.3, "PBEsol": 20.1, "RPBE": 20.9}, {"member": "PtAl2, with an excess of Al, above the switch", "note": "It's held by Al between the sites or, by the method, Al on the Pt site. As the excess grows another defect takes it over, unless a second phase forms first. In equilibrium at 400 °C, with no vibrations, the fraction of their sites that each has at that switch is about 6e-03 in RPBE. In r²SCAN and PBEsol there's none while they're dilute. Spin–orbit coupling, which these values lack, raises the small cell's by 17%.", "r²SCAN": 8.91, "PBEsol": 8.46, "RPBE": 3.93}, {"member": "PtAl2, with an excess of Al, below the switch", "note": "It's held by Al between the sites. As the excess grows another defect takes it over, unless a second phase forms first. In equilibrium at 400 °C, with no vibrations, the fraction of their sites that each has at that switch is about 6e-03 in RPBE. In r²SCAN and PBEsol there's none while they're dilute.", "r²SCAN": 8.91, "PBEsol": 8.46, "RPBE": 8.7}, {"member": "PtAl2, with an excess of Pt", "note": "It's held by Pt between the sites. Spin–orbit coupling, which these values lack, raises the small cell's by 29%.", "r²SCAN": 6.52, "PBEsol": 6.36, "RPBE": 6.31}, {"member": "Re2Al, with an excess of Al", "note": "It's held by Al on the Re site.", "r²SCAN": 35.2, "PBEsol": 35.2, "RPBE": 36.0}, {"member": "Re2Al, with an excess of Re", "note": "It's held by Re on the Al site.", "r²SCAN": 22.2, "PBEsol": 21.0, "RPBE": 21.9}, {"member": "Rh2Si, with an excess of Rh", "note": "It's held by Rh on the Si site.", "r²SCAN": 57.2, "PBEsol": 55.0, "RPBE": 56.9}, {"member": "Rh2Si, with an excess of Si, above the switch", "note": "It's held by Si on the Rh site 4c (number 2) or, by the method, Si on the Rh site 4c (number 1). As the excess grows another defect takes it over, unless a second phase forms first. In equilibrium at 400 °C, with no vibrations, the fraction of their sites that each has at that switch is about 3e-06 in r²SCAN, 2e-08 in PBEsol and 3e-06 in RPBE.", "r²SCAN": 63.0, "PBEsol": 54.4, "RPBE": 62.1}, {"member": "Rh2Si, with an excess of Si, below the switch", "note": "It's held by a vacancy on the Rh site 4c (number 1) or, by the method, a vacancy on the Rh site 4c (number 2). As the excess grows another defect takes it over, unless a second phase forms first. In equilibrium at 400 °C, with no vibrations, the fraction of their sites that each has at that switch is about 3e-06 in r²SCAN, 2e-08 in PBEsol and 3e-06 in RPBE.", "r²SCAN": 104.0, "PBEsol": 106.0, "RPBE": 101.0}, {"member": "Ru2Si, with an excess of Ru", "note": "It's held by Ru on the Si site.", "r²SCAN": 43.1, "PBEsol": 42.2, "RPBE": 42.9}, {"member": "Ru2Si, with an excess of Si", "note": "It's held by Si on the Ru site 4c (number 1).", "r²SCAN": 52.2, "PBEsol": 50.5, "RPBE": 51.8}, {"member": "Sc2Al, with an excess of Al"}, {"member": "Sc2Al, with an excess of Sc"}, {"member": "ScAl, with an excess of Al, above the switch", "note": "It's held by a vacancy on the Sc site or, by the method, Al on the Sc site. As the excess grows another defect takes it over, unless a second phase forms first. In equilibrium at 400 °C, with no vibrations, the fraction of their sites that each has at that switch is about 1e-03 in PBEsol. In r²SCAN and RPBE there's none while they're dilute. The small cell's value is 231% higher, so the large one's may not have converged.", "r²SCAN": 27.0, "PBEsol": 7.58, "RPBE": 24.2}, {"member": "ScAl, with an excess of Al, below the switch", "note": "It's held by a vacancy on the Sc site. As the excess grows another defect takes it over, unless a second phase forms first. In equilibrium at 400 °C, with no vibrations, the fraction of their sites that each has at that switch is about 1e-03 in PBEsol. In r²SCAN and RPBE there's none while they're dilute.", "r²SCAN": 27.0, "PBEsol": 27.0, "RPBE": 24.2}, {"member": "ScAl, with an excess of Sc", "note": "It's held by Sc on the Al site. The small cell's value is 34% higher, so the large one's may not have converged. It has a moment only in r²SCAN, and r²SCAN tends to overstate metals' moments.", "r²SCAN": 16.6, "PBEsol": 20.5, "RPBE": 18.4}, {"member": "ScSi, with an excess of Sc, above the switch", "note": "It's held by a vacancy on the Si site or, by the method, Sc on the Si site. As the excess grows another defect takes it over, unless a second phase forms first. In equilibrium at 400 °C, with no vibrations, the fraction of their sites that each has at that switch is about 3e-03 in PBEsol. In r²SCAN and RPBE there's none while they're dilute. It has a moment only in r²SCAN, and r²SCAN tends to overstate metals' moments.", "r²SCAN": 95.4, "PBEsol": 76.7, "RPBE": 103.0}, {"member": "ScSi, with an excess of Sc, below the switch", "note": "It's held by a vacancy on the Si site. As the excess grows another defect takes it over, unless a second phase forms first. In equilibrium at 400 °C, with no vibrations, the fraction of their sites that each has at that switch is about 3e-03 in PBEsol. In r²SCAN and RPBE there's none while they're dilute. It has a moment only in r²SCAN, and r²SCAN tends to overstate metals' moments.", "r²SCAN": 95.4, "PBEsol": 95.8, "RPBE": 103.0}, {"member": "ScSi, with an excess of Si, above the switch", "note": "It's held by Si bound to a vacancy on the Sc site. As the excess grows another defect takes it over, unless a second phase forms first. In equilibrium at 400 °C, with no vibrations, the fraction of their sites that each has at that switch is about 3e-10 in r²SCAN, 5e-15 in PBEsol and 5e-10 in RPBE.", "r²SCAN": 40.7, "PBEsol": 37.0, "RPBE": 40.5}, {"member": "ScSi, with an excess of Si, below the switch", "note": "It's held by a vacancy on the Sc site. As the excess grows another defect takes it over, unless a second phase forms first. In equilibrium at 400 °C, with no vibrations, the fraction of their sites that each has at that switch is about 3e-10 in r²SCAN, 5e-15 in PBEsol and 5e-10 in RPBE.", "r²SCAN": 83.6, "PBEsol": 79.8, "RPBE": 81.8}, {"member": "Ta2Si, with an excess of Si, above the switch", "note": "It's held by Si on the Ta site. As the excess grows another defect takes it over, unless a second phase forms first. In equilibrium at 400 °C, with no vibrations, the fraction of their sites that each has at that switch is about 5e-21 in r²SCAN. In PBEsol and RPBE there's none while they're dilute. Spin–orbit coupling, which these values lack, raises the small cell's by 58%.", "r²SCAN": 32.9, "PBEsol": 34.8, "RPBE": 34.4}, {"member": "Ta2Si, with an excess of Si, below the switch", "note": "It's held by a vacancy on the Ta site or, by the method, Si on the Ta site. As the excess grows another defect takes it over, unless a second phase forms first. In equilibrium at 400 °C, with no vibrations, the fraction of their sites that each has at that switch is about 5e-21 in r²SCAN. In PBEsol and RPBE there's none while they're dilute. Spin–orbit coupling, which these values lack, raises the small cell's by 47%. Spin–orbit coupling, which these values lack, raises the small cell's by 58%.", "r²SCAN": 175.0, "PBEsol": 34.8, "RPBE": 34.4}, {"member": "Ta2Si, with an excess of Ta, above the switch", "note": "It's held by Ta on the Si site. As the excess grows another defect takes it over, unless a second phase forms first. In equilibrium at 400 °C, with no vibrations, the fraction of their sites that each has at that switch is about 4e-07 in r²SCAN, 2e-07 in PBEsol and 2e-05 in RPBE. Spin–orbit coupling, which these values lack, raises the small cell's by 28%.", "r²SCAN": 59.1, "PBEsol": 69.3, "RPBE": 60.5}, {"member": "Ta2Si, with an excess of Ta, below the switch", "note": "It's held by a vacancy on the Si site. As the excess grows another defect takes it over, unless a second phase forms first. In equilibrium at 400 °C, with no vibrations, the fraction of their sites that each has at that switch is about 4e-07 in r²SCAN, 2e-07 in PBEsol and 2e-05 in RPBE. Spin–orbit coupling, which these values lack, raises the small cell's by 63%.", "r²SCAN": 45.0, "PBEsol": 43.2, "RPBE": 44.6}, {"member": "V3Si, with an excess of Si"}, {"member": "V3Si, with an excess of V"}, {"member": "W5Si3, with an excess of Si", "note": "It's held by a vacancy on the W site 4b. Spin–orbit coupling, which these values lack, raises the small cell's by 23%.", "r²SCAN": 126.0, "PBEsol": 121.0, "RPBE": 125.0}, {"member": "W5Si3, with an excess of W", "note": "It's held by W on the Si site 8h. Spin–orbit coupling, which these values lack, raises the small cell's by 24%.", "r²SCAN": 55.2, "PBEsol": 55.1, "RPBE": 56.6}, {"member": "YAl, with an excess of Al"}, {"member": "YAl, with an excess of Y, above the switch"}, {"member": "YAl, with an excess of Y, below the switch"}, {"member": "YSi, with an excess of Si, above the switch", "note": "It's held by Si bound to a vacancy on the Y site. As the excess grows another defect takes it over, unless a second phase forms first. In equilibrium at 400 °C, with no vibrations, the fraction of their sites that each has at that switch is about 2e-10 in r²SCAN, 2e-15 in PBEsol and 3e-10 in RPBE.", "r²SCAN": 48.8, "PBEsol": 46.8, "RPBE": 47.1}, {"member": "YSi, with an excess of Si, below the switch", "note": "It's held by a vacancy on the Y site. As the excess grows another defect takes it over, unless a second phase forms first. In equilibrium at 400 °C, with no vibrations, the fraction of their sites that each has at that switch is about 2e-10 in r²SCAN, 2e-15 in PBEsol and 3e-10 in RPBE.", "r²SCAN": 114.0, "PBEsol": 109.0, "RPBE": 109.0}, {"member": "YSi, with an excess of Y", "note": "It's held by a vacancy on the Si site. It has a moment only in r²SCAN, and r²SCAN tends to overstate metals' moments.", "r²SCAN": 127.0, "PBEsol": 129.0, "RPBE": 139.0}, {"member": "Zr2Si, with an excess of Si", "note": "It's held by Si on the Zr site.", "r²SCAN": 30.4, "PBEsol": 28.5, "RPBE": 30.5}, {"member": "Zr2Si, with an excess of Zr, above the switch", "note": "It's held by Zr on the Si site. As the excess grows another defect takes it over, unless a second phase forms first. In equilibrium at 400 °C, with no vibrations, the fraction of their sites that each has at that switch is about 7e-05 in r²SCAN, 2e-09 in PBEsol and 1e-04 in RPBE.", "r²SCAN": 78.9, "PBEsol": 75.2, "RPBE": 70.3}, {"member": "Zr2Si, with an excess of Zr, below the switch", "note": "It's held by a vacancy on the Si site. As the excess grows another defect takes it over, unless a second phase forms first. In equilibrium at 400 °C, with no vibrations, the fraction of their sites that each has at that switch is about 7e-05 in r²SCAN, 2e-09 in PBEsol and 1e-04 in RPBE.", "r²SCAN": 23.1, "PBEsol": 20.0, "RPBE": 20.2}, {"member": "Zr3Al, with an excess of Al", "note": "It's held by Al on the Zr site.", "r²SCAN": 32.2, "PBEsol": 31.5, "RPBE": 32.4}, {"member": "Zr3Al, with an excess of Zr", "note": "It's held by Zr on the Al site.", "r²SCAN": 12.9, "PBEsol": 13.6, "RPBE": 12.8}, {"member": "Zr4Al3, with an excess of Al", "note": "It's held by Al on the Zr site 2d.", "r²SCAN": 19.5, "PBEsol": 21.3, "RPBE": 20.3}, {"member": "Zr4Al3, with an excess of Zr", "note": "It's held by Zr on the Al site.", "r²SCAN": 53.4, "PBEsol": 48.7, "RPBE": 54.9}, {"member": "ZrAl, with an excess of Al", "note": "It's held by Al on the Zr site.", "r²SCAN": 37.0, "PBEsol": 39.4, "RPBE": 38.0}, {"member": "ZrAl, with an excess of Zr", "note": "It's held by Zr on the Al site.", "r²SCAN": 39.2, "PBEsol": 40.5, "RPBE": 40.0}, {"member": "ZrSi, with an excess of Si, above the switch", "note": "It's held by Si bound to a vacancy on the Zr site. As the excess grows another defect takes it over, unless a second phase forms first. In equilibrium at 400 °C, with no vibrations, the fraction of their sites that each has at that switch is about 2e-10 in r²SCAN, 3e-15 in PBEsol and 7e-11 in RPBE.", "r²SCAN": 35.9, "PBEsol": 34.6, "RPBE": 32.7}, {"member": "ZrSi, with an excess of Si, below the switch", "note": "It's held by a vacancy on the Zr site. As the excess grows another defect takes it over, unless a second phase forms first. In equilibrium at 400 °C, with no vibrations, the fraction of their sites that each has at that switch is about 2e-10 in r²SCAN, 3e-15 in PBEsol and 7e-11 in RPBE.", "r²SCAN": 110.0, "PBEsol": 105.0, "RPBE": 108.0}, {"member": "ZrSi, with an excess of Zr", "note": "It's held by a vacancy on the Si site. The small cell's value is 20% higher, so the large one's may not have converged.", "r²SCAN": 73.2, "PBEsol": 69.4, "RPBE": 71.4}]}]}